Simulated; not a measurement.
{"formula": "RaPuCl6", "space_group": "R-3", "property": "electric field gradients and quadrupole couplings", "method": {"name": "r²SCAN+U (U = 1 eV on Pu)", "program": "dft", "known_error": "In our tests on 74 crystals, none a known magnet or with a U, 83 quadrupole couplings lay typically 10% from the measured ones, but small ones can be far off, and in four salts with nearly degenerate d orbitals Fe's Mössbauer splittings were mostly 1.6 to 3 times too large."}, "notes": ["The gradients are for atoms at rest. Vzz is the tensor's principal value of largest size. A coupling is the size of eQVzz/h, for the isotope's tabulated quadrupole moment Q (Stone, IAEA, INDC(NDS)-0833, 2021).", "Spin–orbit coupling is left out, which can move the gradients at and beside Pu. In our tests it moved some heavy elements' by next to nothing, and Bi's in Bi₂Se₃ by over half.", "We haven't compared a gradient at Ra with measurement, so the known error doesn't cover it.", "The gradients are those of the magnetic state, whose order, uneven filling of the orbitals or slight distortion can give a site a gradient or an asymmetry that the structure's symmetry forbids. Where it makes a site's atoms differ, the largest is given. An NQR line leaves out the hyperfine field of that order, which would split it.", "The remaining notes are on the crystal's structure and ground state.", "Nearly all the compounds of Ra from which the hull is built are copies of like elements' compounds, so a missing competing phase is likelier than usual.", "r²SCAN+U can choose the wrong magnetic order, or give one to a crystal that really has none."], "caution": "The crystal's structure or ground state is in some doubt; see the notes after the results.", "structure": {"cell": {"a": 6.854, "c": 20.148}, "sites": [["Ra", "3a", 0, 0, 0], ["Pu", "3b", 0, 0, 0.5], ["Cl", "18f", 0.0487, 0.3263, 0.4225]], "relaxed_in": "r²SCAN+U (U = 1 eV on Pu)", "starting_structure": "a guess, made by putting other elements into another crystal's structure, with its cell estimated from like compounds, by learned potentials and a fit to DFT's volumes"}, "values": {"sites": {"Ra": {"Vzz_1e21_V_per_m2": 1.68, "asymmetry": 0.0}, "Pu": {"Vzz_1e21_V_per_m2": null}, "Cl": {"Vzz_1e21_V_per_m2": 5.83, "asymmetry": 0.22, "Vzz_axis": "towards a neighbouring Pu", "isotope": "35Cl", "quadrupole_coupling_size_MHz": 11.5, "highest_NQR_line_MHz": 5.81}}}, "ground_state": {"method": "r²SCAN+U", "program": "dft", "energy_above_hull_meV_per_atom": 21, "magnetic_order": "ferromagnetic", "kind_of_order_is_decided_in_this_method": false}, "notes_on_the_results": {"notes": ["In 10²¹ V/m², Vzz comes out as −26.2 (asymmetry 0.00) at Pu. That isn't given as a value, since the f shell may be partly filled, and this calculation can't be relied on for which of its orbitals are filled.", "By Löwdin's projections, Cl's p orbital along the axis of Vzz holds 1.72 electrons, and the two across it 1.83 each on average. These counts move charge from anions to cations, so they compare only between sites with like neighbours, and to about 0.03 electron. In our tests an imbalance of under 0.2 electron followed the gradient poorly.", "The remaining notes are on the crystal's structure and ground state.", "The ground state's moments on plutonium are the spins alone, without the orbital moments that spin–orbit coupling brings. The real moments on plutonium, and their order, may be quite different, or they may vanish.", "The magnetic order is undecided, since the lowest states are too close to rank with confidence.", "The gap depends on the order: in r²SCAN+U and on the same k-points, another state, with opposed spins and no net moment, has a gap that is 0.10 eV wider.", "The magnetic order is in doubt, since the runs that ranked the orders may have filled the orbitals differently.", "The electrons with a U may settle in several states, and this is the lowest that a search found in this cell."]}, "run_times": {"this_property": ["r²SCAN+U single point with electric field gradients (8 atoms, 196 k-points, spin-polarised): 13 s on 16 vCPUs (AMD EPYC).", "r²SCAN+U single point (8 atoms, 196 k-points, spin-polarised): 28 s on 16 vCPUs (Intel Xeon).", "Together these used 11 vCPU-minutes."]}}